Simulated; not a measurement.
{"material": "YNi₃ on BeTe(001)", "family": "metallic compounds on III–V and II–VI semiconductors", "design": {"semiconductor": "BeTe", "face": "(001)", "contact": "YNi3"}, "name": "YNi₃ on BeTe(001)", "semiconductor": "BeTe", "semiconductor_face": "(001)", "contact": "YNi3", "contact_structure": "relaxed from COD 2310248", "contact_space_group": "R-3m", "spin": "none, so any magnetic order is left out", "terminating_element": null, "segregated_element": null, "method": "Periodic cells of alternating semiconductor and contact, each with two interfaces and its own orientation of the contact, which takes the strain. The learned potential PET-MAD chose each cell's endings and arrangement. Our DFT code then relaxed all but the semiconductor's middle in r²SCAN (PAW, 480 eV). A barrier joins r²SCAN's Fermi level to the bulk's HSE06 band edges through the electrostatic potential in that middle, with spin–orbit coupling in the valence edge. It and the interface energy are means of the cell's two interfaces. The interface energy is against the bulk semiconductor and the strained contact, whose strain energy is the learned potential's, at the chemical potentials given, which are in the middle of any range that is left free, and against the pure element for any added atoms. That with no reservoir has each cell at the potentials that favour it least, of those that the two crystals allow. A relaxation has settled once its forces are under 0.12 eV/Å and the next step promises under 0.03 eV, or once they are under 0.35 eV/Å and two steps have gained under 0.03 eV.", "check_against_measurements": {"summary": "This method failed its comparison with measurements on such contacts. Against 47 published barriers of cleanly laid contacts on III–V crystals, nearly all pure metals and two on an antimony-covered face, it was 0.30 eV off (root mean square), and 0.19 eV too low on average. The difference between two contacts on one crystal was 0.22 eV off, which is worse than the 0.17 eV of predicting none, though the difference between two semiconductors under one metal did beat that. These compounds, the ordered alloys and interface energies are unchecked. So these values are this method's, and aren't known to be a real contact's.", "properties": {}}, "notes": ["every interface is clean and at 0 K; the search lets the outer 3 to 4 Å of each crystal mix, which for a reactive metal can take up most or all of the contact, as that may be only 11 Å thick", "the search is short and can miss the lowest arrangement, and the barriers have no image lowering or band bending", "the k-mesh is shifted to leave out the zone's centre, so states at a band's very edge aren't sampled; a negative barrier means that the Fermi level lies in the band, and its size is rough", "VASP supplied the band edges' small steps from the k-mesh to the true extrema, and the spin–orbit shift", "the comparison with measurements above has no II–VI crystal; in a separate one, electron barriers on ZnS, ZnTe and CdTe were nearly 0.4 eV too low"], "caution": "Some of these results are doubtful; see the notes after them.", "electron_barrier_eV": 0.94, "hole_barrier_eV": 1.47, "hse06_band_gap_eV": 2.41, "interface_energy_J_per_m2": -0.03, "interface_energy_with_no_reservoir_J_per_m2": 0.46, "values_are": "means over the cells", "cells_without_a_result": 0, "barrier_standard_error_eV": 0.14, "barrier_standard_error_is": "from the 0.14 eV by which such a contact's cells usually scatter", "chemical_potentials_against_the_elements_eV": {"Be": -0.47, "Te": -0.47, "Y": -0.72, "Ni": -0.24}, "cells": [{"contact_face": "(0001)", "contact_strains_percent": [-2.6, -6.3], "area_angstrom2": 96.1, "formula": "Be48Ni89Te54Y34", "electron_barrier_eV": 0.94, "hole_barrier_eV": 1.47, "interface_energy_J_per_m2": -0.03, "rough_electron_barriers_at_the_semiconductors_upper_and_lower_faces_from_the_field_in_its_middle_eV": [1.0, 0.87], "k_mesh": [4, 2, 1], "largest_force_eV_per_angstrom": 0.093, "relaxation_settled": true, "thickest_mixed_layer_angstrom": 0.0, "contact_atoms": 123, "contact_atoms_over_3.6_angstrom_from_the_semiconductors": 107, "structure_from_the_learned_potential": {"lattice_angstrom": [[-8.005, 0.0, 0.0], [-4.002, -12.007, 0.0], [-1.477, -4.743, 43.193]], "species": ["Ni", "Ni", "Ni", "Ni", "Ni", "Ni", "Ni", "Ni", "Ni", "Ni", "Ni", "Ni", "Ni", "Ni", "Ni", "Ni", "Y", "Y", "Y", "Y", "Ni", "Ni", "Ni", "Y", "Y", "Y", "Y", "Te", "Te", "Te", "Te", "Te", "Te", "Be", "Be", "Be", "Be", "Be", "Be", "Te", "Te", "Te", "Te", "Te", "Te", "Be", "Be", "Be", "Be", "Be", "Be", "Te", "Te", "Te", "Te", "Te", "Te", "Be", "Be", "Be", "Be", "Be", "Be", "Te", "Te", "Te", "Te", "Te", "Te", "Be", "Be", "Be", "Be", "Be", "Be", "Te", "Te", "Te", "Te", "Te", "Te", "Be", "Be", "Be", "Be", "Be", "Be", "Te", "Te", "Te", "Te", "Te", "Te", "Be", "Be", "Be", "Be", "Be", "Be", "Te", "Te", "Te", "Te", "Te", "Te", "Be", "Be", "Be", "Be", "Be", "Be", "Te", "Te", "Te", "Te", "Te", "Te", "Be", "Be", "Be", "Be", "Be", "Be", "Te", "Te", "Te", "Te", "Te", "Te", "Y", "Y", "Y", "Y", "Y", "Y", "Ni", "Ni", "Ni", "Ni", "Ni", "Ni", "Ni", "Ni", "Ni", "Ni", "Ni", "Ni", "Ni", "Ni", "Ni", "Ni", "Ni", "Ni", "Ni", "Ni", "Y", "Y", "Y", "Y", "Y", "Ni", "Ni", "Ni", "Ni", "Ni", "Ni", "Ni", "Ni", "Ni", "Ni", "Ni", "Ni", "Ni", "Ni", "Ni", "Ni", "Ni", "Ni", "Ni", "Ni", "Y", "Y", "Y", "Y", "Y", "Ni", "Ni", "Ni", "Ni", "Ni", "Y", "Y", "Y", "Y", "Y", "Ni", "Ni", "Ni", "Ni", "Ni", "Ni", "Ni", "Ni", "Ni", "Ni", "Ni", "Ni", "Ni", "Ni", "Ni", "Ni", "Ni", "Ni", "Ni", "Ni", "Y", "Y", "Y", "Y", "Y", "Ni", "Ni", "Ni", "Ni", "Ni"], "cartesian_positions_angstrom": [[-5.282, -3.352, -16.093], [-5.269, -0.914, -16.072], [-5.251, -5.726, -15.942], [-7.252, -2.159, -15.869], [-3.185, -9.347, -15.805], [-1.282, -0.952, -15.821], [-5.201, -10.596, -15.801], [-9.197, -5.672, -15.795], [-9.189, -10.531, -15.773], [-9.19, -8.097, -15.772], [-7.26, -11.727, -15.813], [-3.261, -4.509, -15.84], [-5.236, -8.179, -15.744], [-1.26, -3.348, -15.781], [-7.188, -6.933, -15.655], [-7.174, -9.406, -14.896], [-3.618, -2.173, -14.53], [-3.387, -6.726, -14.389], [-6.991, -0.08, -14.216], [-6.86, -4.375, -14.192], [-0.72, -2.137, -13.873], [-4.412, -9.552, -13.84], [-8.601, -6.664, -13.748], [-9.514, -9.189, -13.334], [-6.256, -11.548, -13.217], [-6.247, -7.941, -12.878], [-1.924, -4.131, -12.594], [-8.007, -1.966, -11.465], [-3.966, -1.914, -11.476], [-4.13, -6.0, -11.418], [-3.976, -10.06, -11.392], [-8.123, -6.084, -11.288], [-7.861, -10.042, -11.033], [-5.978, -1.993, -10.028], [-1.983, -1.945, -9.972], [-6.032, -5.979, -9.879], [-2.146, -6.082, -9.864], [-9.995, -10.007, -9.838], [-5.849, -9.994, -9.74], [-6.033, -3.959, -8.562], [-2.04, -3.996, -8.568], [-6.005, -0.042, -8.533], [-10.038, -8.026, -8.456], [-1.94, -0.032, -8.45], [-5.958, -7.956, -8.443], [-8.028, -3.998, -7.107], [-4.03, -3.982, -7.1], [-3.995, -0.008, -7.083], [-8.0, -7.999, -7.06], [-7.967, -0.035, -7.036], [-3.996, -7.987, -6.997], [-8.007, -5.993, -5.689], [-8.002, -2.03, -5.666], [-3.999, -5.968, -5.666], [-4.004, -2.001, -5.683], [-8.005, -10.011, -5.684], [-3.997, -10.02, -5.659], [-6.004, -10.006, -4.245], [-6.004, -6.004, -4.245], [-10.006, -10.006, -4.245], [-2.001, -6.004, -4.245], [-2.001, -2.001, -4.245], [-6.004, -2.001, -4.245], [-6.004, -8.005, -2.83], [-6.004, -4.002, -2.83], [-10.006, -8.005, -2.83], [-2.001, -4.002, -2.83], [-2.001, 0.0, -2.83], [-6.004, 0.0, -2.83], [-4.002, -12.007, -1.415], [-4.002, -8.005, -1.415], [-8.005, -12.007, -1.415], [-8.005, -8.005, -1.415], [-8.005, -4.002, -1.415], [-4.002, -4.002, -1.415], [-4.002, -10.006, 0.0], [-4.002, -6.004, 0.0], [-8.005, -10.006, 0.0], [-8.005, -6.004, 0.0], [-8.005, -2.001, 0.0], [-4.002, -2.001, 0.0], [-6.004, -2.001, 1.415], [-10.006, -10.006, 1.415], [-2.001, -2.001, 1.415], [-6.004, -10.006, 1.415], [-6.004, -6.004, 1.415], [-2.001, -6.004, 1.415], [-6.004, 0.0, 2.83], [-10.006, -8.005, 2.83], [-2.001, 0.0, 2.83], [-6.004, -8.005, 2.83], [-6.004, -4.002, 2.83], [-2.001, -4.002, 2.83], [-4.002, -4.002, 4.245], [-8.005, -12.007, 4.245], [-8.005, -4.002, 4.245], [-4.002, -12.007, 4.245], [-4.002, -8.005, 4.245], [-8.005, -8.005, 4.245], [-4.002, -2.003, 5.664], [-8.004, -10.003, 5.675], [-8.008, -2.003, 5.664], [-4.006, -10.003, 5.675], [-4.002, -6.009, 5.677], [-8.008, -6.009, 5.677], [-2.003, -2.002, 7.06], [-6.006, -2.006, 7.051], [-10.009, -9.99, 7.066], [-6.006, -6.023, 7.071], [-6.006, -10.003, 7.077], [-2.003, -6.006, 7.078], [-6.006, 0.0, 8.466], [-2.002, -0.01, 8.492], [-6.006, -4.012, 8.475], [-2.003, -3.995, 8.495], [-10.01, -8.0, 8.523], [-6.007, -8.017, 8.529], [-4.014, -0.009, 9.855], [-7.999, -0.01, 9.858], [-8.001, -4.002, 9.863], [-4.012, -4.002, 9.862], [-4.005, -8.009, 9.912], [-8.013, -8.01, 9.912], [-4.116, -2.003, 11.383], [-7.891, -2.006, 11.387], [-4.043, -5.981, 11.399], [-7.965, -5.981, 11.4], [-3.946, -10.047, 11.402], [-8.061, -10.047, 11.4], [-2.003, -0.125, 12.709], [-2.006, -3.872, 12.774], [-10.008, -11.829, 13.295], [-6.007, -4.305, 13.318], [-10.008, -7.469, 13.35], [-6.007, -8.586, 13.333], [-4.025, -10.447, 14.906], [-7.993, -10.447, 14.908], [-8.023, -5.697, 14.926], [-3.995, -5.698, 14.927], [-3.988, -0.858, 14.954], [-8.028, -0.856, 14.956], [-3.995, -3.293, 14.978], [-8.024, -3.292, 14.979], [-6.008, -2.068, 15.025], [-10.011, -9.359, 15.092], [-6.008, -6.775, 15.11], [-6.008, -11.556, 15.1], [-2.006, -4.608, 15.113], [-4.007, -8.072, 15.118], [-8.01, -8.072, 15.118], [-7.364, -11.658, 17.005], [-3.337, -9.341, 17.039], [-7.341, -6.812, 17.049], [-3.357, -4.495, 17.02], [-7.354, -2.066, 16.99], [-2.007, -2.071, 16.772], [-10.01, -11.712, 16.872], [-6.009, -9.243, 16.948], [-10.012, -6.912, 16.957], [-6.009, -4.434, 16.899], [-8.681, -9.338, 17.048], [-4.677, -6.813, 17.059], [-8.661, -4.494, 17.03], [-4.666, -2.067, 16.998], [-4.653, -11.657, 17.016], [-8.011, -10.486, 19.033], [-4.011, -8.081, 19.015], [-8.016, -5.668, 19.042], [-4.01, -3.27, 18.996], [-8.016, -0.874, 18.994], [-4.01, -0.872, 18.991], [-4.014, -10.484, 19.034], [-8.013, -8.076, 19.013], [-4.01, -5.667, 19.044], [-8.017, -3.264, 18.997], [-6.011, -11.679, 19.01], [-10.012, -9.283, 19.053], [-6.01, -6.872, 19.062], [-2.009, -4.471, 19.024], [-6.011, -2.07, 19.018], [-2.016, -2.067, 20.381], [-10.015, -11.696, 20.412], [-6.016, -9.292, 20.438], [-10.014, -6.876, 20.432], [-6.019, -4.451, 20.422], [-7.352, -11.695, 21.17], [-3.349, -9.289, 21.167], [-7.363, -6.874, 21.164], [-3.35, -4.46, 21.169], [-7.359, -2.064, 21.169], [-8.711, -9.298, 21.891], [-4.701, -6.87, 21.862], [-8.716, -4.452, 21.895], [-4.687, -2.065, 21.916], [-4.688, -11.699, 21.904], [-8.705, -11.684, 23.317], [-4.703, -9.284, 23.251], [-8.736, -6.876, 23.24], [-4.709, -4.47, 23.267], [-8.703, -2.071, 23.322], [-2.696, -0.877, 23.345], [-10.705, -10.481, 23.353], [-6.713, -8.084, 23.291], [-2.713, -5.671, 23.331], [-6.705, -3.259, 23.305], [-6.705, -10.499, 23.312], [-10.717, -8.083, 23.32], [-6.716, -5.665, 23.285], [-2.703, -3.274, 23.363], [-6.696, -0.871, 23.372], [-2.005, -2.059, 25.358], [-9.981, -11.645, 25.383], [-5.976, -9.334, 25.254], [-10.059, -6.896, 25.325], [-6.017, -4.415, 25.266], [-8.741, -4.458, 25.393], [-4.685, -2.056, 25.431], [-4.666, -11.706, 25.377], [-8.713, -9.292, 25.37], [-4.734, -6.869, 25.269], [-7.388, -11.718, 25.361], [-3.406, -9.262, 25.348], [-7.48, -6.858, 25.222], [-3.426, -4.486, 25.349], [-7.356, -2.096, 25.367]]}, "structure_relaxed_in_r2scan": {"lattice_angstrom": [[-8.005, 0.0, 0.0], [-4.002, -12.007, 0.0], [-1.493, -4.748, 43.239]], "species": ["Ni", "Ni", "Ni", "Ni", "Ni", "Ni", "Ni", "Ni", "Ni", "Ni", "Ni", "Ni", "Ni", "Ni", "Ni", "Ni", "Y", "Y", "Y", "Y", "Ni", "Ni", "Ni", "Y", "Y", "Y", "Y", "Te", "Te", "Te", "Te", "Te", "Te", "Be", "Be", "Be", "Be", "Be", "Be", "Te", "Te", "Te", "Te", "Te", "Te", "Be", "Be", "Be", "Be", "Be", "Be", "Te", "Te", "Te", "Te", "Te", "Te", "Be", "Be", "Be", "Be", "Be", "Be", "Te", "Te", "Te", "Te", "Te", "Te", "Be", "Be", "Be", "Be", "Be", "Be", "Te", "Te", "Te", "Te", "Te", "Te", "Be", "Be", "Be", "Be", "Be", "Be", "Te", "Te", "Te", "Te", "Te", "Te", "Be", "Be", "Be", "Be", "Be", "Be", "Te", "Te", "Te", "Te", "Te", "Te", "Be", "Be", "Be", "Be", "Be", "Be", "Te", "Te", "Te", "Te", "Te", "Te", "Be", "Be", "Be", "Be", "Be", "Be", "Te", "Te", "Te", "Te", "Te", "Te", "Y", "Y", "Y", "Y", "Y", "Y", "Ni", "Ni", "Ni", "Ni", "Ni", "Ni", "Ni", "Ni", "Ni", "Ni", "Ni", "Ni", "Ni", "Ni", "Ni", "Ni", "Ni", "Ni", "Ni", "Ni", "Y", "Y", "Y", "Y", "Y", "Ni", "Ni", "Ni", "Ni", "Ni", "Ni", "Ni", "Ni", "Ni", "Ni", "Ni", "Ni", "Ni", "Ni", "Ni", "Ni", "Ni", "Ni", "Ni", "Ni", "Y", "Y", "Y", "Y", "Y", "Ni", "Ni", "Ni", "Ni", "Ni", "Y", "Y", "Y", "Y", "Y", "Ni", "Ni", "Ni", "Ni", "Ni", "Ni", "Ni", "Ni", "Ni", "Ni", "Ni", "Ni", "Ni", "Ni", "Ni", "Ni", "Ni", "Ni", "Ni", "Ni", "Y", "Y", "Y", "Y", "Y", "Ni", "Ni", "Ni", "Ni", "Ni"], "cartesian_positions_angstrom": [[-5.281, -3.346, -16.13], [-5.276, -0.898, -16.097], [-5.253, -5.717, -15.978], [-7.241, -2.151, -15.868], [-3.167, -9.35, -15.81], [-1.271, -0.941, -15.829], [-5.18, -10.593, -15.787], [-9.187, -5.652, -15.788], [-9.178, -10.522, -15.771], [-9.19, -8.08, -15.776], [-7.253, -11.711, -15.829], [-3.253, -4.498, -15.832], [-5.225, -8.18, -15.76], [-1.252, -3.33, -15.788], [-7.175, -6.934, -15.627], [-7.168, -9.399, -14.928], [-3.632, -2.154, -14.568], [-3.391, -6.741, -14.432], [-7.01, -0.031, -14.26], [-6.891, -4.376, -14.248], [-0.69, -2.12, -13.863], [-4.407, -9.557, -13.824], [-8.605, -6.65, -13.733], [-9.506, -9.166, -13.376], [-6.258, -11.57, -13.269], [-6.234, -7.925, -12.917], [-1.935, -4.169, -12.729], [-8.034, -1.988, -11.452], [-3.956, -1.948, -11.483], [-4.097, -6.022, -11.383], [-3.987, -10.063, -11.394], [-8.126, -6.078, -11.295], [-7.854, -10.051, -11.048], [-5.988, -2.019, -10.056], [-1.994, -1.97, -9.973], [-6.037, -5.97, -9.903], [-2.124, -6.077, -9.858], [-9.985, -10.01, -9.87], [-5.853, -10.001, -9.749], [-6.029, -3.971, -8.534], [-2.045, -4.001, -8.518], [-6.004, -0.044, -8.526], [-10.036, -8.031, -8.442], [-1.956, -0.038, -8.442], [-5.971, -7.961, -8.43], [-8.029, -4.0, -7.11], [-4.03, -3.992, -7.094], [-4.0, -0.01, -7.091], [-8.004, -8.003, -7.062], [-7.972, -0.038, -7.058], [-4.001, -7.994, -7.013], [-8.008, -5.994, -5.665], [-8.001, -2.024, -5.648], [-4.002, -5.981, -5.644], [-4.009, -2.003, -5.66], [-8.006, -10.013, -5.663], [-3.999, -10.023, -5.648], [-6.004, -10.006, -4.245], [-6.004, -6.004, -4.245], [-10.006, -10.006, -4.245], [-2.001, -6.004, -4.245], [-2.001, -2.001, -4.245], [-6.004, -2.001, -4.245], [-6.004, -8.005, -2.83], [-6.004, -4.002, -2.83], [-10.006, -8.005, -2.83], [-2.001, -4.002, -2.83], [-2.001, 0.0, -2.83], [-6.004, 0.0, -2.83], [-4.002, -12.007, -1.415], [-4.002, -8.005, -1.415], [-8.005, -12.007, -1.415], [-8.005, -8.005, -1.415], [-8.005, -4.002, -1.415], [-4.002, -4.002, -1.415], [-4.002, -10.006, 0.0], [-4.002, -6.004, 0.0], [-8.005, -10.006, 0.0], [-8.005, -6.004, 0.0], [-8.005, -2.001, 0.0], [-4.002, -2.001, 0.0], [-6.004, -2.001, 1.415], [-10.006, -10.006, 1.415], [-2.001, -2.001, 1.415], [-6.004, -10.006, 1.415], [-6.004, -6.004, 1.415], [-2.001, -6.004, 1.415], [-6.004, 0.0, 2.83], [-10.006, -8.005, 2.83], [-2.001, 0.0, 2.83], [-6.004, -8.005, 2.83], [-6.004, -4.002, 2.83], [-2.001, -4.002, 2.83], [-4.002, -4.002, 4.245], [-8.005, -12.007, 4.245], [-8.005, -4.002, 4.245], [-4.002, -12.007, 4.245], [-4.002, -8.005, 4.245], [-8.005, -8.005, 4.245], [-4.006, -2.002, 5.639], [-8.006, -10.003, 5.652], [-8.002, -2.002, 5.638], [-4.003, -10.003, 5.651], [-4.003, -6.006, 5.653], [-8.006, -6.006, 5.653], [-2.002, -2.003, 7.039], [-6.005, -2.004, 7.056], [-10.007, -10.002, 7.071], [-6.005, -6.012, 7.073], [-6.004, -10.001, 7.07], [-2.002, -6.007, 7.072], [-6.006, -0.007, 8.455], [-2.002, -0.016, 8.439], [-6.006, -4.0, 8.458], [-2.003, -3.985, 8.447], [-10.007, -8.005, 8.486], [-6.004, -8.009, 8.489], [-3.995, -0.014, 9.848], [-8.015, -0.014, 9.852], [-8.014, -3.994, 9.858], [-3.998, -3.994, 9.856], [-4.002, -8.006, 9.902], [-8.007, -8.006, 9.901], [-4.11, -1.998, 11.346], [-7.902, -2.001, 11.354], [-4.029, -5.97, 11.325], [-7.983, -5.972, 11.326], [-3.965, -10.047, 11.326], [-8.046, -10.048, 11.322], [-2.005, -0.132, 12.712], [-2.008, -3.854, 12.781], [-10.006, -11.731, 13.33], [-6.006, -4.416, 13.362], [-10.008, -7.331, 13.435], [-6.007, -8.732, 13.43], [-4.027, -10.447, 14.955], [-7.987, -10.446, 14.958], [-8.025, -5.7, 14.978], [-3.99, -5.704, 14.979], [-3.982, -0.862, 14.933], [-8.028, -0.856, 14.936], [-3.99, -3.294, 14.961], [-8.023, -3.293, 14.959], [-6.005, -2.07, 14.996], [-10.009, -9.353, 15.08], [-6.006, -6.786, 15.101], [-6.006, -11.567, 15.086], [-2.004, -4.598, 15.102], [-4.003, -8.072, 15.132], [-8.012, -8.072, 15.132], [-7.357, -11.668, 17.015], [-3.329, -9.34, 17.054], [-7.333, -6.814, 17.066], [-3.352, -4.485, 17.032], [-7.352, -2.065, 16.984], [-2.005, -2.073, 16.79], [-10.01, -11.716, 16.894], [-6.01, -9.253, 16.986], [-10.012, -6.903, 16.994], [-6.008, -4.431, 16.92], [-8.686, -9.339, 17.064], [-4.683, -6.817, 17.077], [-8.662, -4.491, 17.041], [-4.663, -2.069, 16.995], [-4.657, -11.665, 17.027], [-8.009, -10.486, 19.046], [-4.01, -8.081, 19.026], [-8.013, -5.665, 19.055], [-4.01, -3.267, 19.001], [-8.012, -0.874, 18.999], [-4.009, -0.874, 18.995], [-4.011, -10.485, 19.047], [-8.012, -8.076, 19.024], [-4.008, -5.666, 19.054], [-8.015, -3.261, 18.999], [-6.008, -11.682, 19.032], [-10.009, -9.282, 19.078], [-6.007, -6.873, 19.09], [-2.005, -4.468, 19.048], [-6.007, -2.069, 19.032], [-2.016, -2.065, 20.395], [-10.014, -11.697, 20.427], [-6.016, -9.294, 20.457], [-10.012, -6.872, 20.45], [-6.02, -4.446, 20.434], [-7.354, -11.697, 21.178], [-3.347, -9.289, 21.178], [-7.362, -6.87, 21.176], [-3.353, -4.456, 21.176], [-7.357, -2.062, 21.179], [-8.708, -9.299, 21.92], [-4.694, -6.869, 21.881], [-8.716, -4.446, 21.924], [-4.688, -2.066, 21.943], [-4.687, -11.698, 21.926], [-8.708, -11.681, 23.333], [-4.703, -9.28, 23.267], [-8.74, -6.876, 23.246], [-4.71, -4.471, 23.284], [-8.706, -2.067, 23.332], [-2.696, -0.875, 23.366], [-10.708, -10.481, 23.383], [-6.71, -8.082, 23.309], [-2.715, -5.67, 23.35], [-6.71, -3.257, 23.336], [-6.705, -10.501, 23.335], [-10.718, -8.086, 23.347], [-6.712, -5.667, 23.294], [-2.703, -3.274, 23.386], [-6.697, -0.868, 23.394], [-2.023, -2.058, 25.378], [-9.98, -11.642, 25.407], [-5.966, -9.337, 25.268], [-10.044, -6.893, 25.339], [-6.019, -4.413, 25.282], [-8.752, -4.448, 25.435], [-4.702, -2.055, 25.458], [-4.671, -11.717, 25.409], [-8.723, -9.294, 25.409], [-4.73, -6.864, 25.302], [-7.396, -11.729, 25.38], [-3.414, -9.266, 25.383], [-7.489, -6.849, 25.23], [-3.431, -4.485, 25.372], [-7.37, -2.095, 25.396]]}}], "notes_on_the_results": {"notes": ["in cell 1 the two interfaces together are rich in the semiconductor's anions, as the search could choose among a face's endings and add atoms; a real contact with fewer to draw on could have another barrier", "a negative interface energy may mean that the two crystals gain by reacting, or may come from where a free chemical potential was put in its range. The barrier is that of the arrangements found, and another search could give a different one", "the search could add or remove atoms at the chemical potentials given, as if from a reservoir, and the interface energy includes what that gained; had the two crystals been their only source, with pure elements left over, the same cells would give 0.46 J/m², or less if those elements reacted in turn"]}, "run_times": ["structure search with the learned potential PET-MAD (225 atoms): 1,555 s on 16 vCPUs (AMD EPYC).", "r²SCAN relaxation in our DFT code (225 atoms): 926 s on 60 vCPUs (Intel Xeon).", "r²SCAN single point in our DFT code (225 atoms): 674 s on 60 vCPUs (AMD EPYC)."]}